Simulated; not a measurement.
{"formula": "BaLa2Rh9", "space_group": "R-3m", "property": "orbital make-up of the electronic states", "method": {"name": "r²SCAN, with Löwdin's projections of the states", "program": "our DFT code", "known_error": "In our tests on 61 crystals, our DFT code and VASP agreed within 0.05 eV on a centre and 1 point on a share nine times in ten, but another choice of orbitals often changes a share by 10 to 60% of itself, and typically moves a centre by 0.1 eV, or by 0.3 for an early metal's d and 0.7 for a metal's p."}, "notes": ["Our DFT code projects the states on free atoms' orbitals, made orthogonal by Löwdin's method, and our own script averages over energy, so counts and shares are approximate.", "A shell's centre is the mean energy of the middle 80% of its filled states, over all its element's atoms, and its marks are the means around their 10% and 90% points. Its count includes its share of the bonds, so a formally empty shell has one too.", "Energies are from the Fermi level, and states are counted down to −12 eV, or −17 for Ba 5p and La 5d. A shell may have gaps between its marks, so its centre is a mean and needn't be a level. Weight in a distant band can pull a mark far out, and the centre too.", "Densities of states are of both spins, and are converged to about 5%, except beside narrow peaks and in dips. Those at the Fermi level are averaged over about 0.1 eV, so beside a steep edge they take in its tail.", "The rest of the states lies in shells that aren't named, such as most elements' outer s, or in no orbital, as between the atoms. Most metals' empty p shells aren't projected on, so their neighbours' counts and shares take in part of that weight.", "The empty d shell of Ba is projected on for the shares, and not for the counts.", "The d shells of Ba and La are wide enough to take in part of the neighbours' states, so their weight in the filled states and at the Fermi level can be too high.", "The f shell of La is empty in the free atom, so its count is mixed in from other states, and its weight in the filled states and at the Fermi level depends much on the projection.", "These states are calculated without spin–orbit coupling, which would split Ba 5p."], "structure": {"cell": {"a": 5.38, "c": 26.388}, "sites": [["Ba", "3a", 0, 0, 0], ["La", "6c", 0, 0, 0.1371], ["Rh", "3b", 0, 0, 0.5], ["Rh", "6c", 0, 0, 0.3321], ["Rh", "18h", 0.1653, 0.8347, 0.4151]], "relaxed_in": "r²SCAN", "starting_structure": "a calculated one from the Alexandria database"}, "values": {"filled_shells": {"Ba 5p": {"electrons_per_atom": 5.9, "centre_eV": -12.72, "lower_mark_eV": -12.8, "upper_mark_eV": -10.8}, "La 5d": {"electrons_per_atom": 2.2, "centre_eV": -2.38, "lower_mark_eV": -4.7, "upper_mark_eV": -0.8}, "La 4f": {"electrons_per_atom": 0.2, "centre_eV": -1.6, "lower_mark_eV": -3.5, "upper_mark_eV": -0.4}, "Rh 4d": {"electrons_per_atom": 8.3, "centre_eV": -2.31, "lower_mark_eV": -4.2, "upper_mark_eV": -0.6}}, "states_at_the_fermi_level_per_eV_per_atom": 0.97, "mean_states_per_eV_per_atom_in_ranges_from_the_fermi_level": {"−1.5 to 0 eV": 1.62, "−0.3 to 0 eV": 1.07, "0 to 0.3 eV": 0.88, "0 to 1.5 eV": 0.65}, "shares_at_the_fermi_level_percent": {"Rh 4d": 84, "La 5d": 4, "Ba 5d": 3, "La 4f": 1, "the rest": 9}, "states_at_the_fermi_level_per_eV_per_atom_of_its_element": {"Ba 5d": 0.3, "La 5d": 0.22, "La 4f": 0.045, "Rh 4d": 1.09}}, "ground_state": {"method": "r²SCAN", "program": "our DFT code", "energy_above_hull_meV_per_atom": 27, "magnetic_order": "none"}, "notes_on_the_results": {"notes": ["Within 1.5 eV of the Fermi level the density of states, per eV and atom and averaged over about 0.1 eV, is highest (1.98) at −1.20 eV. Within 1.5 eV of the Fermi level it is lowest (0.45) at +1.45 eV."]}, "run_times": {"this_property": ["Our DFT code, r²SCAN single point with density of states, 2 runs (12 atoms, 8×8×8 k-mesh, 14×14×14 k-mesh for the density of states): 38 to 50 s each on 16 vCPUs (AMD EPYC).", "Of these, the runs added for the analysis of the shells (methods run: r²SCAN) used 13 vCPU-minutes.", "Of these, the runs added for the analysis of the Fermi level (methods run: r²SCAN) used 10 vCPU-minutes.", "A calculation may also rest on runs that weren't added for it."]}}